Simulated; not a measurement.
{"formula": "Y2CoGa", "space_group": "Amm2", "property": "orbital make-up of the electronic states", "method": {"name": "r²SCAN, with Löwdin's projections of the states", "program": "our DFT code", "known_error": "In our tests on 61 crystals, our DFT code and VASP agreed within 0.05 eV on a centre and 1 point on a share nine times in ten, but another choice of orbitals often changes a share by 10 to 60% of itself, and typically moves a centre by 0.1 eV, or by 0.3 for an early metal's d and 0.7 for a metal's p."}, "notes": ["Our DFT code projects the states on free atoms' orbitals, made orthogonal by Löwdin's method, and our own script averages over energy, so counts and shares are approximate.", "A shell's centre is the mean energy of the middle 80% of its filled states, over all its element's atoms, and its marks are the means around their 10% and 90% points. Its count includes its share of the bonds, so a formally empty shell has one too.", "Energies are from the Fermi level, and states are counted down to −12 eV, or −17 for Y 4d, Ga 4s and Ga 4p. A shell may have gaps between its marks, so its centre is a mean and needn't be a level. Weight in a distant band can pull a mark far out, and the centre too.", "Densities of states are of both spins, and are converged to about 5%, except beside narrow peaks and in dips. Those at the Fermi level are averaged over about 0.1 eV, so beside a steep edge they take in its tail.", "The rest of the states lies in shells that aren't named, such as most elements' outer s, or in no orbital, as between the atoms. Most metals' empty p shells aren't projected on, so their neighbours' counts and shares take in part of that weight.", "The d shell of Y is wide enough to take in part of the neighbours' states, so its weight in the filled states and at the Fermi level can be too high.", "The remaining notes are on the crystal's structure and ground state.", "r²SCAN puts the magnetic metals Cr, Fe and Co too low in energy beside many of their compounds, so one that has been made can seem unstable, most of all where that element is among its competing phases.", "r²SCAN can give a metal moments that are too large, or that the real one lacks, and can choose the wrong order."], "caution": "The crystal's structure or ground state is in some doubt; see the notes after the results.", "structure": {"cell": {"a": 4.307, "b": 3.792, "c": 10.916}, "sites": [["Y", "2a", 0, 0, 0], ["Y", "2b", 0.5, 0, 0.2859], ["Co", "2a", 0, 0, 0.7054], ["Ga", "2b", 0.5, 0, 0.5762]], "relaxed_in": "r²SCAN", "starting_structure": "a calculated one from the Open Quantum Materials Database"}, "values": {"filled_shells": {"Y 4d": {"electrons_per_atom": 2.1, "centre_eV": -1.59, "lower_mark_eV": -4.7, "upper_mark_eV": -0.2}, "Co 3d": {"electrons_per_atom": 7.8, "centre_eV": -1.96, "lower_mark_eV": -3.0, "upper_mark_eV": -0.7}, "Ga 4s": {"electrons_per_atom": 1.2, "centre_eV": -6.5, "lower_mark_eV": -7.4, "upper_mark_eV": -3.5}, "Ga 4p": {"electrons_per_atom": 2.5, "centre_eV": -1.95, "lower_mark_eV": -3.8, "upper_mark_eV": -0.3}}, "states_at_the_fermi_level_per_eV_per_atom": 0.95, "mean_states_per_eV_per_atom_in_ranges_from_the_fermi_level": {"−1.5 to 0 eV": 1.15, "−0.3 to 0 eV": 1.02, "0 to 0.3 eV": 0.82, "0 to 1.5 eV": 0.85}, "shares_at_the_fermi_level_percent": {"Y 4d": 44, "Co 3d": 24, "Ga 4p": 20, "the rest": 11}, "states_at_the_fermi_level_per_eV_per_atom_of_its_element": {"Y 4d": 0.84, "Co 3d": 0.93, "Ga 4s": 0.018, "Ga 4p": 0.78}}, "ground_state": {"method": "r²SCAN", "program": "our DFT code", "energy_above_hull_meV_per_atom": 106, "magnetic_order": "ferromagnetic", "kind_of_order_is_decided_in_this_method": false}, "notes_on_the_results": {"notes": ["Within 1.5 eV of the Fermi level the density of states, per eV and atom and averaged over about 0.1 eV, is highest (1.55) at −1.30 eV. It stays above half of that from −1.68 to −0.43 eV, which reaches beyond those 1.5 eV. Within 1.5 eV of the Fermi level it is lowest (0.70) at +0.50 eV.", "The remaining notes are on the crystal's structure and ground state.", "The magnetic order is undecided, since the lowest states are too close to rank with confidence."]}, "run_times": {"this_property": ["Our DFT code, r²SCAN single point with density of states (4 atoms, 800 k-points, 4,860-point k-mesh for the density of states, spin-polarised): 38 s on 16 vCPUs (AMD EPYC)."]}}